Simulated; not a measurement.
{"subject": "Diffusion of one Pd adatom at an A step (with a square microfacet) of Cu(111)", "series": ["Adatoms at an A step (with a square microfacet) of Cu(111), in which the adatom changes", "Pd adatoms at an A step (with a square microfacet) of metals' close-packed faces, in which the substrate's metal changes"], "substrate": "The cell has Cu₈₀ and one adatom, in 10.07 × 10.38 Å at 90°, and is 23.7 Å high. It was cut from the fcc crystal (a = 3.561 Å in r²SCAN+rVV10), with close-packed rows along x, and its lowest 40 atoms are held. The slab is the vicinal (3 2 2) face, whose straight steps have no kinks and lie only four or five rows apart. The clean slab was relaxed in each semilocal method, also from one random shake, which found nothing lower by over 0.02 eV. No other reconstruction was tried, whatever the real face does.", "method": {"r²SCAN+rVV10": "Plane-wave PAW in the DFT code, with a cutoff of 450 eV (the middle of a smooth one), 3 × 3 k-points centred on Γ, Gaussian smearing of 0.15 eV extrapolated to zero, and a dipole correction. Sites and saddles were run without spin, unless a test of each found a lower magnetic state. Each site and saddle is converged to 0.03 eV/Å on DFT's own forces, and each saddle's DFT curvature along its path is negative or nearly zero, unless a doubt says otherwise. Forces had an SCF tolerance of 1e-6 eV an atom, which is looser than the default. Each energy had the default, and the program's search for lower electronic states.", "PBEsol": "Converged in the same way at its own lattice constant (+0.1%), with a cutoff of 420 eV. Its points began at r²SCAN+rVV10's, and it had no search of its own for other sites or paths.", "RPBE": "Converged in the same way at its own lattice constant (+3.2%), with a cutoff of 420 eV. Its points began at r²SCAN+rVV10's, and it had no search of its own for other sites or paths.", "search": "The learned potential PET-MAD-S v1.6.0, corrected to this case's 24 r²SCAN+rVV10 points, proposed the structures. From 18 unlike places it found 5 sites and traced 5 paths between sites, and 3 exchanges with one surface atom, of which DFT followed the lowest if it came within about 0.6 eV of the hops. Every energy here is DFT's, but which sites a saddle joins, and the stability of each point in other directions, rest on that corrected potential.", "left_out": "The energies have no zero-point or thermal part, and no spin–orbit coupling. The cell is neutral, and the surface has no defects but those named."}, "known_errors": ["Against 5 measured barriers along steps, r²SCAN+rVV10's median error is 35% (0.27 eV), and against 10 measured Ehrlich–Schwoebel barriers it is 0.15 eV (120% of their mean size), with 0.68 eV the worst. PBEsol's are 39% and 136%, and RPBE's 30% and 98%. Always guessing the median measured value would err by 18% and 0.05 eV (44%), so both miss our marks. It was noticed afterwards that one measured descent probably counts from a trap at the step's brink. Counted so, r²SCAN+rVV10's median error falls to 0.10 eV (85%), which still misses. Real steps have kinks, at which descent can be easier. On flat faces, mostly of metals, r²SCAN+rVV10's barriers have a median error of 26% against 87 measurements, which misses our mark of 20%.", "Against 26 measured adsorption energies of metal atoms, nearly all on metals, r²SCAN+rVV10's median error is 26% (0.53 eV; always guessing the measured median gives 15%), and it binds too strongly in 21. That misses our mark of 10%.", "A harder search from other starts, begun on another potential, was made for 7 random cases of this sort (1 slower one had not ended, and may do worse). It changed none of 27 barriers by over 0.03 eV, and 1 more had a value in only one of the searches. Rearranged structures are only met by chance, and it met one over 0.1 eV below the usual search's lowest in none of those cases.", "In 4 random cases at steps, one more layer with a finer k-mesh and more vacuum changed barriers by a mean of 0.02 eV (4% of their mean size) and at most 0.05 eV, and adsorption energies by a mean of 0.01 eV (1% or less of their mean size) and at most 0.01 eV. It changed one case's Ehrlich–Schwoebel barriers by more, from +0.09 to -0.06 eV by a hop, and from -0.07 to -0.16 by exchange. Wider terraces weren't tried. "], "meanings": "An adsorption energy is from the clean slab and the free atom, and is negative where the atom binds. The terrace's hop runs along the step, between the first and second rows behind the edge's own. A barrier for descending counts from the lowest site at the brink, or from the terrace's if the brink has none. An Ehrlich–Schwoebel barrier is the descent's saddle less that of the terrace's hop. In an exchange the adatom takes the place of an atom of the edge, and pushes it out to the step's foot. Exchange on the terrace and along the foot isn't covered, though on some (100) faces it is the terrace's easier move.", "energies_eV": {"barrier for hopping on the terrace": {"r²SCAN+rVV10": 0.066, "PBEsol": 0.062, "RPBE": 0.051}, "barrier for hopping along the step's foot": {"r²SCAN+rVV10": 0.385, "PBEsol": 0.399, "RPBE": 0.341}, "barrier for descending by a hop": {"r²SCAN+rVV10": 0.831, "PBEsol": 0.844, "RPBE": 0.675}, "Ehrlich–Schwoebel barrier, by a hop": {"r²SCAN+rVV10": 0.75, "PBEsol": 0.749, "RPBE": 0.586}, "barrier for descending by exchange": {"r²SCAN+rVV10": 0.273, "PBEsol": 0.282, "RPBE": 0.273}, "Ehrlich–Schwoebel barrier, by exchange": {"r²SCAN+rVV10": 0.192, "PBEsol": 0.187, "RPBE": 0.184}, "energy at the step's foot, from the terrace": {"r²SCAN+rVV10": -0.88, "PBEsol": -0.887, "RPBE": -0.671}, "adsorption energy at the step's foot": {"r²SCAN+rVV10": -4.486, "PBEsol": -4.412, "RPBE": -3.227}}, "agreement_between_methods": ["The barrier for hopping along the step's foot spans 0.058 eV among these 3 methods, or 15% of their mean size.", "The adsorption energy at the step's foot spans 1.259 eV among these 3 methods, or 31% of their mean size.", "Of descent by a hop and descent by exchange, descent by exchange is lower in r²SCAN+rVV10, PBEsol and RPBE.", "They agree on the sign of each energy that more than one of them gives."], "rates_per_second": {"about": "At 25, 100, 250 and 400 °C, for crossing one copy of that saddle from the site that its barrier counts from, by transition-state theory with no tunnelling or recrossing. Every method takes r²SCAN+rVV10's prefactors, which treat the adatom alone, on a held slab, as a quantum harmonic oscillator. The prefactors haven't been checked against measurements, and an error of 0.1 eV in a barrier changes a rate 49-fold at 25 °C and 5.6-fold at 400 °C.", "hopping on the terrace": {"prefactor": "1.8e12, 1.8e12, 1.8e12, 1.8e12 (from vibrations of 2.0, 2.5 and 5.1 THz at the site, and 2.8 and 5.1 THz across the saddle)", "note": "The barrier is under 3 kT from 25 °C in r²SCAN+rVV10, PBEsol and RPBE. The motion is then no longer by separate hops, and the rate is only a scale.", "r²SCAN+rVV10": "1.4e11, 2.4e11, 4.2e11, 5.9e11", "PBEsol": "1.6e11, 2.7e11, 4.6e11, 6.3e11", "RPBE": "2.5e11, 3.8e11, 5.9e11, 7.6e11", "fastest_over_slowest": "1.8, 1.6, 1.4, 1.3"}, "hopping along the step's foot": {"prefactor": "3.1e12, 3.1e12, 3.1e12, 3.1e12 (from vibrations of 2.9, 3.7 and 4.5 THz at the site, and 3.2 and 4.8 THz across the saddle)", "r²SCAN+rVV10": "9.7e5, 2.0e7, 6.1e8, 4.1e9", "PBEsol": "5.6e5, 1.3e7, 4.5e8, 3.2e9", "RPBE": "5.4e6, 7.7e7, 1.6e9, 8.7e9", "fastest_over_slowest": "9.6, 6.1, 3.6, 2.7"}, "descending by a hop": {"prefactor": "1.9e12, 1.9e12, 1.9e12, 1.9e12 (from vibrations of 2.2, 2.6 and 5.1 THz at the site, and 3.1 and 4.8 THz across the saddle)", "r²SCAN+rVV10": "1.7e-2, 1.1e1, 1.8e4, 1.1e6", "PBEsol": "1.0e-2, 7.4e0, 1.4e4, 8.9e5", "RPBE": "7.3e0, 1.4e3, 5.9e5, 1.6e7", "fastest_over_slowest": "7.2e2, 1.9e2, 42, 18"}, "descending by exchange": {"prefactor": "1.8e12, 1.8e12, 1.8e12, 1.8e12 (assumed to be that for hopping on the terrace, so these rates may be tenfold off or more)", "r²SCAN+rVV10": "4.5e7, 3.8e8, 4.3e9, 1.7e10", "PBEsol": "3.1e7, 2.9e8, 3.5e9, 1.4e10", "RPBE": "4.5e7, 3.8e8, 4.3e9, 1.7e10", "fastest_over_slowest": "1.4, 1.3, 1.2, 1.2"}}, "sites_and_saddles_in_r²SCAN+rVV10": {"terrace site": {"nearest_neighbours_A": "2 Cu at 2.42, 1 Cu at 2.47", "distance_beyond_the_edge's_row_A": -3.68, "height_over_the_edge's_row_A": 1.97, "most_displaced_atom_of_the_slab": "Cu, by 0.08 Å", "adatom's_Bader_charge_e": -0.21, "adatom's_Hirshfeld_moment_muB": 0.0, "change_in_the_work_function_eV": -0.22, "atoms_around_the_adatom_A": "Pd 0.00 0.00 0.00; Cu -1.31 0.21 -2.02; Cu 1.32 0.21 -2.02; Cu 0.00 -1.94 -1.53; Cu 0.00 2.30 -2.32; Cu -2.50 -1.89 -1.51; Cu 2.51 -1.90 -1.51; Cu 0.00 0.50 -4.13; Cu -2.53 2.33 -2.39; Cu 2.53 2.33 -2.39"}, "saddle on the terrace": {"energy_over_the_terrace_site_eV": 0.066, "nearest_neighbours_A": "2 Cu at 2.40, 1 Cu at 2.57", "distance_beyond_the_edge's_row_A": -3.03, "height_over_the_edge's_row_A": 1.97, "most_displaced_atom_of_the_slab": "Cu, by 0.12 Å", "adatom's_Bader_charge_e": -0.21, "adatom's_Hirshfeld_moment_muB": 0.0, "change_in_the_work_function_eV": -0.23, "adatom's_rough_share_of_the_motion_along_the_path": 0.83, "atoms_around_the_adatom_A": "Pd 0.00 0.00 0.00; Cu -0.39 0.90 -2.19; Cu 0.97 -1.35 -1.73; Cu -1.58 -1.23 -1.60; Cu 2.11 0.82 -2.02; Cu -0.34 -3.36 -1.31; Cu -2.88 0.85 -2.09; Cu -0.35 -1.00 -3.83; Cu 0.90 2.97 -2.52; Cu 3.44 -1.28 -1.67"}, "site at the brink": {"energy_over_the_terrace_site_eV": -0.015, "nearest_neighbours_A": "1 Cu at 2.41, 2 Cu at 2.44", "distance_beyond_the_edge's_row_A": -1.24, "height_over_the_edge's_row_A": 1.92, "most_displaced_atom_of_the_slab": "Cu, by 0.15 Å", "adatom's_Bader_charge_e": -0.24, "adatom's_Hirshfeld_moment_muB": 0.0, "change_in_the_work_function_eV": -0.2, "atoms_around_the_adatom_A": "Pd 0.00 0.00 0.00; Cu -0.01 -1.74 -1.67; Cu 1.28 0.52 -2.01; Cu -1.29 0.51 -2.01; Cu 2.49 -1.56 -1.59; Cu -2.50 -1.57 -1.59; Cu -0.01 2.60 -2.39; Cu 1.25 -1.40 -3.72; Cu -1.27 -1.40 -3.72"}, "saddle of the descent by a hop": {"energy_over_the_terrace_site_eV": 0.816, "nearest_neighbours_A": "2 Cu at 2.36", "distance_beyond_the_edge's_row_A": 0.99, "height_over_the_edge's_row_A": 1.65, "most_displaced_atom_of_the_slab": "Cu, by 0.09 Å", "adatom's_Bader_charge_e": -0.15, "adatom's_Hirshfeld_moment_muB": 0.0, "change_in_the_work_function_eV": -0.16, "adatom's_rough_share_of_the_motion_along_the_path": 0.94, "atoms_around_the_adatom_A": "Pd 0.00 0.00 0.00; Cu 1.34 0.64 -1.83; Cu -1.34 0.64 -1.83; Cu 0.00 2.70 -2.10; Cu 1.26 -1.30 -3.37; Cu -1.26 -1.30 -3.37; Cu 0.00 0.84 -3.87"}, "saddle of the descent by exchange": {"energy_over_the_terrace_site_eV": 0.258, "nearest_neighbours_A": "1 Cu at 2.39, 1 Cu at 2.44, 1 Cu at 2.50, 1 Cu at 2.65", "distance_beyond_the_edge's_row_A": -0.59, "height_over_the_edge's_row_A": 1.45, "most_displaced_atom_of_the_slab": "Cu, by 1.21 Å, with its neighbours 1 Cu at 2.24, 1 Cu at 2.36, 1 Pd at 2.39, 1 Cu at 2.56, 1 Cu at 2.63 Å", "adatom's_Bader_charge_e": -0.3, "adatom's_Hirshfeld_moment_muB": 0.0, "change_in_the_work_function_eV": -0.11, "adatom's_rough_share_of_the_motion_along_the_path": 0.28, "atoms_around_the_adatom_A": "Pd 0.00 0.00 0.00; Cu -0.68 -1.94 -1.20; Cu 1.13 1.32 -1.71; Cu -1.40 1.26 -1.64; Cu 2.21 -0.81 -1.22; Cu -2.73 -0.77 -1.21; Cu 1.08 -0.68 -3.34; Cu -1.38 -0.68 -3.31; Cu -0.14 3.37 -2.09; Cu -0.15 1.49 -3.80; Cu 3.61 1.24 -1.65"}, "site at the step's foot": {"energy_over_the_terrace_site_eV": -0.88, "nearest_neighbours_A": "2 Cu at 2.49, 2 Cu at 2.53, 1 Cu at 2.54", "distance_beyond_the_edge's_row_A": 2.22, "height_over_the_edge's_row_A": 0.06, "most_displaced_atom_of_the_slab": "Cu, by 0.07 Å", "adatom's_Bader_charge_e": -0.27, "adatom's_Hirshfeld_moment_muB": 0.0, "change_in_the_work_function_eV": -0.06, "atoms_around_the_adatom_A": "Pd 0.00 0.00 0.00; Cu 1.30 0.22 -2.11; Cu -1.30 0.22 -2.11; Cu -1.28 2.13 -0.46; Cu 1.28 2.13 -0.46; Cu 0.00 -1.92 -1.67; Cu 0.00 2.36 -2.56; Cu 2.51 -1.90 -1.66; Cu -2.51 -1.90 -1.66"}, "saddle along the step's foot": {"energy_over_the_terrace_site_eV": -0.495, "nearest_neighbours_A": "1 Cu at 2.39, 1 Cu at 2.53, 2 Cu at 2.57", "distance_beyond_the_edge's_row_A": 2.61, "height_over_the_edge's_row_A": 0.01, "most_displaced_atom_of_the_slab": "Cu, by 0.20 Å", "adatom's_Bader_charge_e": -0.23, "adatom's_Hirshfeld_moment_muB": 0.0, "change_in_the_work_function_eV": -0.08, "adatom's_rough_share_of_the_motion_along_the_path": 0.86, "atoms_around_the_adatom_A": "Pd 0.00 0.00 0.00; Cu 0.00 0.65 -2.29; Cu 0.00 2.48 -0.53; Cu -1.26 -1.50 -1.66; Cu 1.26 -1.50 -1.67; Cu 2.51 0.61 -2.06; Cu -2.51 0.61 -2.06; Cu -2.50 2.52 -0.50; Cu 2.50 2.52 -0.50; Cu 0.00 -3.63 -1.28; Cu 1.27 2.77 -2.61; Cu -1.27 2.77 -2.61; Cu 0.00 -1.20 -3.88"}}, "clean_surface": {"work_function_eV": {"r²SCAN+rVV10": 4.75, "PBEsol": 4.77, "RPBE": 4.43}}, "free_atom": {"moment_muB": {"r²SCAN+rVV10": 0.0, "PBEsol": 0.0, "RPBE": 0.0}}, "run_times": ["r²SCAN+rVV10 relaxation of a bulk metal in the DFT code (1 atoms): 8 s on 8 vCPUs (AMD EPYC).", "r²SCAN+rVV10 relaxation of a clean slab (80 atoms): 405 s on 16 vCPUs (AMD EPYC).", "search for sites and paths on the learned potential PET-MAD-S v1.6.0 (81 atoms): 353 s on 8 vCPUs (AMD EPYC).", "r²SCAN+rVV10 single points that steer the search in the DFT code, 7 runs (81 atoms): 12 to 20 s each on one H100.", "search for sites and paths on the learned potential PET-MAD-S v1.6.0, corrected to the DFT points so far, 4 runs (81 atoms): 184 to 526 s each on 8 vCPUs (AMD EPYC, Intel Xeon).", "r²SCAN+rVV10 points that settle a minimum, and its search for lower states, in the DFT code, 4 runs (81 atoms): 36 to 45 s each on one H100.", "r²SCAN+rVV10 points that settle a saddle, and its search for lower states, in the DFT code, 4 runs (81 atoms): 39 to 44 s each on one H100.", "r²SCAN+rVV10 single point of a clean slab, with the search for lower states, in the DFT code (80 atoms): 380 s on 16 vCPUs (AMD EPYC).", "r²SCAN+rVV10 states of a free atom in the DFT code (1 atoms): 108 s on 8 vCPUs (AMD EPYC).", "r²SCAN+rVV10 single points for the adatom's vibrations in the DFT code, 6 runs (81 atoms): 21 to 38 s each on one H100.", "PBEsol relaxation of a bulk metal in the DFT code (1 atoms): 7 s on 8 vCPUs (AMD EPYC).", "PBEsol relaxation of a clean slab, 2 runs (80 atoms): 28 to 211 s each on 16 vCPUs (AMD EPYC).", "PBEsol single point of a clean slab, with the search for lower states, in the DFT code (80 atoms): 246 s on 16 vCPUs (AMD EPYC).", "PBEsol states of a free atom in the DFT code (1 atoms): 14 s on 8 vCPUs (AMD EPYC).", "PBEsol points that settle a minimum, and its search for lower states, in the DFT code, 3 runs (81 atoms): 26 to 40 s each on one H100.", "PBEsol points that settle a saddle, and its search for lower states, in the DFT code, 4 runs (81 atoms): 33 to 41 s each on one H100.", "RPBE relaxation of a bulk metal in the DFT code (1 atoms): 6 s on 8 vCPUs (AMD EPYC).", "RPBE relaxation of a clean slab, 2 runs (80 atoms): 34 to 251 s each on 16 vCPUs (AMD EPYC).", "RPBE single point of a clean slab, with the search for lower states, in the DFT code (80 atoms): 239 s on 16 vCPUs (AMD EPYC).", "RPBE states of a free atom in the DFT code (1 atoms): 18 s on 8 vCPUs (AMD EPYC).", "RPBE points that settle a minimum, and its search for lower states, in the DFT code, 3 runs (81 atoms): 30 to 36 s each on one H100.", "RPBE points that settle a saddle, and its search for lower states, in the DFT code, 4 runs (81 atoms): 35 to 52 s each on one H100."]}